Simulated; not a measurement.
{"formula": "Pb2PoS", "space_group": "R-3m", "property": "orbital make-up of the electronic states", "method": {"name": "r²SCAN+rVV10, with Löwdin's projections of the states", "program": "our DFT code", "known_error": "In our tests on 61 crystals, our DFT code and VASP agreed within 0.05 eV on a centre and 1 point on a share nine times in ten, but another choice of orbitals often changes a share by 10 to 60% of itself, and typically moves a centre by 0.1 eV, or by 0.3 for an early metal's d and 0.7 for a metal's p."}, "notes": ["Our DFT code projects the states on free atoms' orbitals, made orthogonal by Löwdin's method, and our own script averages over energy, so counts and shares are approximate.", "A shell's centre is the mean energy of the middle 80% of its filled states, over all its element's atoms, and its marks are the means around their 10% and 90% points. Its count includes its share of the bonds, so a formally empty shell has one too.", "Energies are from the valence-band top, and states are counted down to −17 eV. A shell may have gaps between its marks, so its centre is a mean and needn't be a level. Weight in a distant band can pull a mark far out, and the centre too.", "The shares of the highest filled and the lowest empty state are means over any states that are degenerate with them. Those within 0.3 eV can differ, since a flatter band nearby can outweigh that state.", "The rest of the states lies in shells that aren't named, such as most elements' outer s, or in no orbital, as between the atoms.", "These states are calculated without spin–orbit coupling, which would split Pb 6p and Po 6p, and could mix or swap the make-up of the band edges.", "The remaining notes are on the crystal's structure and ground state.", "Nearly all the compounds of Po from which the hull is built are copies of like elements' compounds, so a missing competing phase is likelier than usual.", "Without spin–orbit coupling, the gap in r²SCAN+rVV10 of a compound of Pb, Bi or Po can be far wider than the real one, as it is in PbTe and Bi₂Te₃.", "With spin–orbit coupling a gap in r²SCAN+rVV10 is usually too narrow, so it needn't be nearer the real one than the gap without."], "values": {"filled_shells": {"Pb 6s": {"electrons_per_atom": 1.9, "centre_eV": -7.63, "lower_mark_eV": -9.5, "upper_mark_eV": -2.0}, "Pb 6p": {"electrons_per_atom": 1.7, "centre_eV": null, "lower_mark_eV": null, "upper_mark_eV": -1.1}, "Po 6p": {"electrons_per_atom": 4.3, "centre_eV": -1.84, "lower_mark_eV": -5.3, "upper_mark_eV": -0.6}, "S 3p": {"electrons_per_atom": 4.6, "centre_eV": -2.62, "lower_mark_eV": -5.3, "upper_mark_eV": -0.8}}, "shares_within_0.3_eV_of_the_valence_band_top_percent": {"Po 6p": 38, "S 3p": 28, "Pb 6s": 23, "Pb 6p": 10, "the rest": 2}, "shares_within_0.3_eV_of_the_conduction_band_bottom_percent": {"Pb 6p": 70, "Po 6p": 4, "S 3p": 3, "Pb 6s": 1, "the rest": 21}, "shares_of_the_highest_filled_state_percent": {"Po 6p": 43, "Pb 6s": 28, "S 3p": 22, "Pb 6p": 5, "the rest": 1}, "shares_of_the_lowest_empty_state_percent": {"Pb 6p": 76, "the rest": 24}}, "structure": {"cell": {"a": 4.443, "c": 21.683}, "sites": [["Pb", "6c", 0, 0, 0.2392], ["Po", "3a", 0, 0, 0], ["S", "3b", 0, 0, 0.5]], "relaxed_in": "r²SCAN+rVV10", "starting_structure": "a guess, made by putting other elements into another crystal's structure, with its cell estimated from like compounds, by learned potentials and a fit to DFT's volumes"}, "ground_state": {"method": "r²SCAN+rVV10", "program": "our DFT code", "energy_above_hull_meV_per_atom": 39, "magnetic_order": "none"}, "notes_on_the_results": {"notes": ["Part of Pb 6p lies far down, among the s bands, which pull its lower mark down to −11.6 eV, and can pull its centre too, which comes out at −3.57 eV, so neither is given as a value."]}, "run_times": {"this_property": ["Our DFT code, r²SCAN+rVV10 single point with density of states (4 atoms, 8×8×8 k-mesh, 15×15×15 k-mesh for the density of states): 12 s on 16 vCPUs (Intel Xeon)."]}}